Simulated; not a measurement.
{"series": "Wurtzites with 2 B on cation sites, in a cell of 48 formula units, stress-free", "what_changes": "the host", "about": "These values are gathered from the members' own records, and the series may have further members that aren't given here. A pair of members is compared in the methods that have both. The methods disagree on it if two put it in opposite orders, each by more than any stated margin, and it's otherwise too close to tell if one is within that margin. Signs are counted likewise. A percentage is null where the mean size is within the margin. Agreement between methods doesn't show that they're right.", "quantities": [{"quantity": "the rock salt phase's energy over the wurtzite phase's, in meV per formula unit", "methods_and_checks": ["DFT, from structures that the learned potential PET-MAD proposed. Each semilocal functional has its own relaxations, and any other method is a single point on those of r²SCAN+rVV10. Rock salt's cations are always quasi-random. The nearest checks against measurements follow, for r²SCAN+rVV10. The dopant's share past which rock salt is lower than wurtzite, against where it first appears in films: 33% off on 4 values (mark 25%). This missed our marks. It's 49% against 35 to 40% in AlScN, 37% against 58% in ZnMgO, and 19% against 30% in AlCrN."], "members": [{"member": "AlN", "r²SCAN+rVV10": 350.3, "r²SCAN": 387.5, "PBEsol": 264.4, "LDA": 253.9, "HSE06": 341.9}, {"member": "GaN", "note": "Its own record lists a doubt. In r²SCAN, the rock salt phase distorted past our own limit of 0.40 Å rms. In PBEsol, the rock salt phase distorted past our own limit of 0.40 Å rms.", "r²SCAN+rVV10": 882.2, "LDA": 874.3, "HSE06": 937.9}, {"member": "Al0.75Sc0.25N", "r²SCAN+rVV10": 165.1, "r²SCAN": 204.6, "PBEsol": 93.2, "LDA": 75.7, "HSE06": 169.0}, {"member": "Al0.67Sc0.33N", "r²SCAN+rVV10": 112.0, "r²SCAN": 152.8, "PBEsol": 43.7, "LDA": 23.5, "HSE06": 119.6}, {"member": "Ga0.75Sc0.25N", "r²SCAN+rVV10": 449.5, "r²SCAN": 496.3, "PBEsol": 428.1, "LDA": 428.5, "HSE06": 505.3}], "agreement": {"margin": 2.0, "all methods": {"on_each_member's_sign": {"agree": 5, "disagree": 0}, "on_each_pair's_order": {"agree": 10, "disagree": 0}}, "LDA against r²SCAN+rVV10": {"on_each_member's_sign": {"agree": 5, "disagree": 0}, "on_each_pair's_order": {"agree": 10, "disagree": 0}, "mean_difference": -60.6, "mean_absolute_difference_as_percent_of_the_mean_size": 15.5, "mean_absolute_difference_in_changes_between_members_as_percent_of_their_mean_size": 13.4}, "HSE06 against r²SCAN+rVV10": {"on_each_member's_sign": {"agree": 5, "disagree": 0}, "on_each_pair's_order": {"agree": 10, "disagree": 0}, "mean_difference": 22.9, "mean_absolute_difference_as_percent_of_the_mean_size": 6.7, "mean_absolute_difference_in_changes_between_members_as_percent_of_their_mean_size": 9.9}, "r²SCAN against r²SCAN+rVV10": {"on_each_member's_sign": {"agree": 4, "disagree": 0}, "on_each_pair's_order": {"agree": 6, "disagree": 0}, "mean_difference": 41.1, "mean_absolute_difference_as_percent_of_the_mean_size": 15.3, "mean_absolute_difference_in_changes_between_members_as_percent_of_their_mean_size": 2.5}, "PBEsol against r²SCAN+rVV10": {"on_each_member's_sign": {"agree": 4, "disagree": 0}, "on_each_pair's_order": {"agree": 6, "disagree": 0}, "mean_difference": -61.9, "mean_absolute_difference_as_percent_of_the_mean_size": 23.0, "mean_absolute_difference_in_changes_between_members_as_percent_of_their_mean_size": 16.5}}}, {"quantity": "the wurtzite phase's gap, in eV", "methods_and_checks": ["DFT, from structures that the learned potential PET-MAD proposed. Each semilocal functional has its own relaxations, and any other method is a single point on those of r²SCAN+rVV10. The gap counts a defect's level. The nearest checks against measurements follow. The HSE06 gap, against AlScN, AlBN, AlYN and ZnMgO films: 12% off on 13 values (mark 10%); the changes are 39% off; 7 of 8 go the right way. This missed our marks."], "members": [{"member": "AlN", "r²SCAN+rVV10": 4.92, "r²SCAN": 4.93, "PBEsol": 4.14, "LDA": 4.44, "HSE06": 5.66}, {"member": "GaN", "r²SCAN+rVV10": 2.47, "r²SCAN": 2.47, "PBEsol": 1.99, "LDA": 2.23, "HSE06": 3.37}, {"member": "Al0.75Sc0.25N", "r²SCAN+rVV10": 3.75, "r²SCAN": 3.78, "PBEsol": 3.25, "LDA": 3.22, "HSE06": 4.62}, {"member": "Al0.67Sc0.33N", "r²SCAN+rVV10": 3.09, "r²SCAN": 3.09, "PBEsol": 2.71, "LDA": 2.69, "HSE06": 3.95}, {"member": "Ga0.75Sc0.25N", "r²SCAN+rVV10": 2.88, "r²SCAN": 2.88, "PBEsol": 2.44, "LDA": 2.65, "HSE06": 3.71}], "agreement": {"margin": 0.03, "all methods": {"on_each_member's_sign": {"agree": 5, "disagree": 0}, "on_each_pair's_order": {"agree": 10, "disagree": 0}}, "r²SCAN against r²SCAN+rVV10": {"on_each_member's_sign": {"agree": 5, "disagree": 0}, "on_each_pair's_order": {"agree": 10, "disagree": 0}, "mean_difference": 0.008, "mean_absolute_difference_as_percent_of_the_mean_size": 0.2, "mean_absolute_difference_in_changes_between_members_as_percent_of_their_mean_size": 1.2}, "PBEsol against r²SCAN+rVV10": {"on_each_member's_sign": {"agree": 5, "disagree": 0}, "on_each_pair's_order": {"agree": 10, "disagree": 0}, "mean_difference": -0.516, "mean_absolute_difference_as_percent_of_the_mean_size": 15.1, "mean_absolute_difference_in_changes_between_members_as_percent_of_their_mean_size": 14.9}, "LDA against r²SCAN+rVV10": {"on_each_member's_sign": {"agree": 5, "disagree": 0}, "on_each_pair's_order": {"agree": 10, "disagree": 0}, "mean_difference": -0.376, "mean_absolute_difference_as_percent_of_the_mean_size": 11.0, "mean_absolute_difference_in_changes_between_members_as_percent_of_their_mean_size": 14.6}, "HSE06 against r²SCAN+rVV10": {"on_each_member's_sign": {"agree": 5, "disagree": 0}, "on_each_pair's_order": {"agree": 10, "disagree": 0}, "mean_difference": 0.84, "mean_absolute_difference_as_percent_of_the_mean_size": 24.5, "mean_absolute_difference_in_changes_between_members_as_percent_of_their_mean_size": 6.2}}}, {"quantity": "the barrier to uniform reversal by the layered hexagonal structure, in meV per formula unit", "methods_and_checks": ["DFT, from structures that the learned potential PET-MAD proposed. Each semilocal functional has its own relaxations, and any other method is a single point on those of r²SCAN+rVV10. A barrier is its top over the starting state, so it leaves out the larger climb from any lower structure on the way. Barriers have no measured values. The nearest checks against measurements follow, for r²SCAN+rVV10. The steepest slope of a uniform reversal's energy against its polarisation, in stress-free cells, against alloy films' coercive fields: 4.0 times as large on 9 values (mark 50%). This missed our marks. In clamped AlScN it's 6 times. Films switch by nuclei and moving walls. That slope's relative changes, against those of coercive fields: the changes are 39% off; 12 of 14 go the right way. This met our marks."], "members": [{"member": "AlN", "r²SCAN+rVV10": 255.6, "r²SCAN": 264.4, "PBEsol": 224.5, "LDA": 223.7, "HSE06": 255.1}, {"member": "GaN", "r²SCAN+rVV10": 472.4, "r²SCAN": 472.0, "PBEsol": 453.5, "LDA": 474.3, "HSE06": 469.0}, {"member": "Al0.75Sc0.25N", "r²SCAN+rVV10": 127.7, "r²SCAN": 136.7, "PBEsol": 96.3, "LDA": 90.6, "HSE06": 126.6}, {"member": "Al0.67Sc0.33N", "r²SCAN+rVV10": 113.1, "r²SCAN": 121.7, "PBEsol": 81.5, "LDA": 75.0, "HSE06": 113.1}, {"member": "Ga0.75Sc0.25N", "r²SCAN+rVV10": 252.6, "r²SCAN": 259.1, "PBEsol": 238.8, "LDA": 244.9, "HSE06": 257.1}], "agreement": {"margin": 2.0, "all methods": {"on_each_member's_sign": {"agree": 5, "disagree": 0}, "on_each_pair's_order": {"agree": 9, "disagree": 1}}, "r²SCAN against r²SCAN+rVV10": {"on_each_member's_sign": {"agree": 5, "disagree": 0}, "on_each_pair's_order": {"agree": 10, "disagree": 0}, "mean_difference": 6.5, "mean_absolute_difference_as_percent_of_the_mean_size": 2.7, "mean_absolute_difference_in_changes_between_members_as_percent_of_their_mean_size": 2.5}, "PBEsol against r²SCAN+rVV10": {"on_each_member's_sign": {"agree": 5, "disagree": 0}, "on_each_pair's_order": {"agree": 9, "disagree": 1}, "mean_difference": -25.4, "mean_absolute_difference_as_percent_of_the_mean_size": 10.4, "mean_absolute_difference_in_changes_between_members_as_percent_of_their_mean_size": 5.7}, "LDA against r²SCAN+rVV10": {"on_each_member's_sign": {"agree": 5, "disagree": 0}, "on_each_pair's_order": {"agree": 9, "disagree": 1}, "mean_difference": -22.6, "mean_absolute_difference_as_percent_of_the_mean_size": 9.6, "mean_absolute_difference_in_changes_between_members_as_percent_of_their_mean_size": 12.9}, "HSE06 against r²SCAN+rVV10": {"on_each_member's_sign": {"agree": 5, "disagree": 0}, "on_each_pair's_order": {"agree": 9, "disagree": 0, "too_close_to_tell": 1}, "mean_difference": -0.1, "mean_absolute_difference_as_percent_of_the_mean_size": 0.8, "mean_absolute_difference_in_changes_between_members_as_percent_of_their_mean_size": 2.0}}}, {"quantity": "the barrier on the lowest free path found, in meV per formula unit", "methods_and_checks": ["DFT, from structures that the learned potential PET-MAD proposed. Each semilocal functional has its own relaxations, and any other method is a single point on those of r²SCAN+rVV10. A barrier is its top over the starting state, so it leaves out the larger climb from any lower structure on the way. On a free path the rows of atoms needn't reverse in step, so its barrier depends on the cell's size. The main method is r²SCAN+rVV10. The other methods have only the saddle that is highest in the main one. Barriers have no measured values. The nearest checks against measurements follow, for r²SCAN+rVV10. The steepest slope of a uniform reversal's energy against its polarisation, in stress-free cells, against alloy films' coercive fields: 4.0 times as large on 9 values (mark 50%). This missed our marks. In clamped AlScN it's 6 times. Films switch by nuclei and moving walls. That slope's relative changes, against those of coercive fields: the changes are 39% off; 12 of 14 go the right way. This met our marks."], "members": [{"member": "AlN", "r²SCAN+rVV10": 87.0, "r²SCAN": 83.6, "PBEsol": 84.5, "LDA": 87.9, "HSE06": 84.0}, {"member": "GaN", "r²SCAN+rVV10": 114.8, "r²SCAN": 108.6, "PBEsol": 107.6, "LDA": 115.5, "HSE06": 104.8}, {"member": "Al0.75Sc0.25N", "r²SCAN+rVV10": 63.1, "r²SCAN": 59.7, "PBEsol": 62.5, "LDA": 65.0, "HSE06": 59.1}, {"member": "Al0.67Sc0.33N", "r²SCAN+rVV10": 50.4, "r²SCAN": 46.8, "PBEsol": 49.6, "LDA": 52.4, "HSE06": 45.4}, {"member": "Ga0.75Sc0.25N", "r²SCAN+rVV10": 87.3, "r²SCAN": 83.3, "PBEsol": 80.9, "LDA": 85.9, "HSE06": 80.5}], "agreement": {"margin": 2.0, "all methods": {"on_each_member's_sign": {"agree": 5, "disagree": 0}, "on_each_pair's_order": {"agree": 9, "disagree": 0, "too_close_to_tell": 1}}, "r²SCAN against r²SCAN+rVV10": {"on_each_member's_sign": {"agree": 5, "disagree": 0}, "on_each_pair's_order": {"agree": 9, "disagree": 0, "too_close_to_tell": 1}, "mean_difference": -4.12, "mean_absolute_difference_as_percent_of_the_mean_size": 5.1, "mean_absolute_difference_in_changes_between_members_as_percent_of_their_mean_size": 4.1}, "PBEsol against r²SCAN+rVV10": {"on_each_member's_sign": {"agree": 5, "disagree": 0}, "on_each_pair's_order": {"agree": 9, "disagree": 0, "too_close_to_tell": 1}, "mean_difference": -3.5, "mean_absolute_difference_as_percent_of_the_mean_size": 4.3, "mean_absolute_difference_in_changes_between_members_as_percent_of_their_mean_size": 12.3}, "LDA against r²SCAN+rVV10": {"on_each_member's_sign": {"agree": 5, "disagree": 0}, "on_each_pair's_order": {"agree": 9, "disagree": 0, "too_close_to_tell": 1}, "mean_difference": 0.82, "mean_absolute_difference_as_percent_of_the_mean_size": 1.7, "mean_absolute_difference_in_changes_between_members_as_percent_of_their_mean_size": 5.2}, "HSE06 against r²SCAN+rVV10": {"on_each_member's_sign": {"agree": 5, "disagree": 0}, "on_each_pair's_order": {"agree": 9, "disagree": 0, "too_close_to_tell": 1}, "mean_difference": -5.76, "mean_absolute_difference_as_percent_of_the_mean_size": 7.2, "mean_absolute_difference_in_changes_between_members_as_percent_of_their_mean_size": 11.0}}}, {"quantity": "the polarisation that reverses by the layered hexagonal structure, in μC/cm²", "methods_and_checks": ["DFT, from structures that the learned potential PET-MAD proposed. Each semilocal functional has its own relaxations, and any other method is a single point on those of r²SCAN+rVV10. The nearest checks against measurements follow, for r²SCAN+rVV10. The polarisation, against the remanent one of AlScN, AlBN, AlYN, AlGdN, GaScN and ZnMgO films: 7% off on 15 values (mark 10%); the changes are 37% off; 6 of 6 go the right way. This met our marks."], "members": [{"member": "AlN", "r²SCAN+rVV10": 137.1, "r²SCAN": 136.9, "PBEsol": 136.0, "LDA": 138.2}, {"member": "GaN", "r²SCAN+rVV10": 136.5, "r²SCAN": 135.9, "PBEsol": 136.1, "LDA": 139.0}, {"member": "Al0.75Sc0.25N", "r²SCAN+rVV10": 117.2, "r²SCAN": 117.5, "PBEsol": 115.8, "LDA": 116.8}, {"member": "Al0.67Sc0.33N", "r²SCAN+rVV10": 108.6, "r²SCAN": 109.5, "PBEsol": 106.0, "LDA": 106.1}, {"member": "Ga0.75Sc0.25N", "r²SCAN+rVV10": 122.0, "r²SCAN": 121.9, "PBEsol": 122.2, "LDA": 124.3}], "agreement": {"margin": 0.3, "all methods": {"on_each_member's_sign": {"agree": 5, "disagree": 0}, "on_each_pair's_order": {"agree": 9, "disagree": 1}}, "r²SCAN against r²SCAN+rVV10": {"on_each_member's_sign": {"agree": 5, "disagree": 0}, "on_each_pair's_order": {"agree": 10, "disagree": 0}, "mean_difference": 0.06, "mean_absolute_difference_as_percent_of_the_mean_size": 0.3, "mean_absolute_difference_in_changes_between_members_as_percent_of_their_mean_size": 4.6}, "PBEsol against r²SCAN+rVV10": {"on_each_member's_sign": {"agree": 5, "disagree": 0}, "on_each_pair's_order": {"agree": 9, "disagree": 0, "too_close_to_tell": 1}, "mean_difference": -1.06, "mean_absolute_difference_as_percent_of_the_mean_size": 0.9, "mean_absolute_difference_in_changes_between_members_as_percent_of_their_mean_size": 8.7}, "LDA against r²SCAN+rVV10": {"on_each_member's_sign": {"agree": 5, "disagree": 0}, "on_each_pair's_order": {"agree": 9, "disagree": 1}, "mean_difference": 0.6, "mean_absolute_difference_as_percent_of_the_mean_size": 1.4, "mean_absolute_difference_in_changes_between_members_as_percent_of_their_mean_size": 16.6}}}]}